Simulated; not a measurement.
{"formula": "ScMnFeGe2", "space_group": "I-4m2", "property": "magnetic moments under pressure", "method": {"name": "r²SCAN, from cells of slightly less and more volume with the shape and atoms relaxed, at 0 K", "program": "dft", "known_error": "In our tests of r²SCAN on three strongly magnetic metals, the net moment's fall with pressure was within 12% of the measured one in two of them, but three times too small in YFe₂, and in 29 crystals whose d ln m/d ln V was 1 or more, another meta-GGA found no magnetic order in half, and typically differed by a factor of two in the rest."}, "notes": ["The remaining notes are on the crystal's structure and ground state.", "r²SCAN puts the magnetic metals Cr, Fe and Co too low in energy beside many of their compounds, so one that has been made can seem unstable, most of all where that element is among its competing phases.", "r²SCAN can give a metal moments that are too large, or that the real one lacks, and can choose the wrong order."], "values": {"log_moment_slope_with_log_volume": 1.5, "hydrostatic_bulk_modulus_GPa": 90.8}, "structure": {"cell": {"a": 3.789, "c": 10.958}, "sites": [["Sc", "2a", 0, 0, 0], ["Mn", "2c", 0, 0.5, 0.25], ["Fe", "2d", 0, 0.5, 0.75], ["Ge", "4e", 0, 0, 0.3906]], "relaxed_in": "r²SCAN", "starting_structure": "a calculated one from the Alexandria database"}, "ground_state": {"method": "r²SCAN", "program": "dft", "energy_above_hull_meV_per_atom": 30, "magnetic_order": "ferromagnetic"}, "notes_on_the_results": {"notes": ["With 2% less and more volume (steps of 0.02 in ln V), and the shape and atoms relaxed, in the same magnetic order, the pressure changes by +2.10 and −1.53 GPa, which is a bulk modulus of 90.8 GPa. Each 1% of volume changes a by 0.39% and c by 0.23%.", "The integral of the spin density's size, which is 1.27 μB per atom, changes by −2.44% when squeezed and by +3.57% when stretched, so d ln m/d ln V is 1.50. The net moment changes by −0.114 and +0.213 μB per formula unit."]}, "run_times": {"this_property": ["r²SCAN relaxation in a fixed cell, 7 runs (5 atoms, 1,125 k-points, spin-polarised): from 11 s (1 step) to 31 s (2 steps) on 16 vCPUs (AMD EPYC), summing to 2.1 min."]}}